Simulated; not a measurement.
{"formula": "BiTa3O9", "space_group": "P2_1/m", "property": "relaxed structure and formation energy", "method": {"name": "r²SCAN", "program": "dft", "known_error": "On oxides and halides in our tests, it missed measured formation enthalpies by 0.07 eV per atom and volumes by 1% on average. Its competing phases and elements may have used any of our builds. Put on one zero, their energies agreed within 0.13 meV per atom in nine of ten, but about one magnetic run in fifty ended in another state."}, "notes": ["A learned potential took the relaxation's first steps, and DFT finished it. No distortion of lower symmetry was looked for, except any that an order of spins or orbitals brings, so the crystal may be unstable against one.", "The values with spin–orbit coupling rest on a further run, with no atom moved. All the others leave it out. In our tests on four compounds of Pb, formation energies lay 0.12 eV per atom below measured enthalpies on average without the coupling, and 0.03 below with it.", "The hull is built from a list of measured and predicted phases of these elements, in the same method. Most of those were relaxed by a learned potential and then loosely by DFT, which in a few left the potential's cell as it was.", "In our tests the cohesive energies of 22 transition metals missed by 0.4 eV per atom on average, and a compound carries its elements' errors in proportion.", "Without spin–orbit coupling, which lowers free atoms of Tl, Pb, Bi and Po, the cohesive energy is too high.", "A label such as Ta1 counts that element's sites, in the structure's order.", "The formation energy is relative to rhombohedral Bi, bcc Ta and O₂ molecules.", "Our list of phases has no other structure of this formula, so none was compared.", "With spin–orbit coupling a gap in r²SCAN is usually too narrow, so it needn't be nearer the real one than the gap without."], "values": {"formation_energy_eV_per_atom": -2.779, "energy_above_hull_meV_per_atom": 11, "cohesive_energy_eV_per_atom": 6.76, "band_gap_eV": 3.42, "gap_is_direct": true, "least_direct_gap_eV": 3.42, "density_g_per_cm3": 8.87, "volume_Å3_per_atom": 12.9, "magnetic_order": "none", "formation_energy_with_spin_orbit_eV_per_atom": -2.734, "band_gap_with_spin_orbit_eV": 3.22, "least_direct_gap_with_spin_orbit_eV": 3.22, "dimensions_of_bonding": 3, "is_polar": false, "nearest_neighbours_Å": {"Ta–O": 1.84, "Bi–O": 2.41}, "neighbours": {"Bi": "8 O at 2.41 to 2.57 Å", "Ta1 and Ta2": "6 O at 1.84 to 2.19 Å [TaO₆ octahedron, uneven bonds, angles 76 to 105°]", "O1 and O6": "2 Ta at 1.84 to 1.99 Å (149 to 151° apart)", "O2, O3 and O4": "2 Ta at 1.94 to 2.02 Å (133 to 150° apart) and 1 Bi at 2.41 to 2.57 Å", "O5": "2 Ta at 2.03 and 2.19 Å (104° apart) and 2 Bi at 2.46 and 2.49 Å"}, "shortest_distances_of_other_pairs_Å": {"Ta–Ta": 3.32, "Bi–Ta": 3.49, "Bi–Bi": 3.94}, "lowest_mixture_of_other_formulas": [{"formula": "BiTa7O19", "space_group": "P-6c2", "share_of_atoms": 0.692, "formation_energy_eV_per_atom": -2.953, "structure_is_from": "the Materials Project"}, {"formula": "BiTaO4", "space_group": "Pnna", "share_of_atoms": 0.308, "formation_energy_eV_per_atom": -2.427, "structure_is_from": "the Materials Project"}], "energy_above_that_mixture_meV_per_atom": 11}, "structure": {"cell": {"a": 5.393, "b": 7.545, "c": 8.25, "beta": 92.55}, "sites": [["Bi", "2e", 0.0409, 0.25, 0.438], ["Ta", "2a", 0, 0, 0], ["Ta", "4f", 0.4729, 0.0062, 0.6995], ["O", "2e", 0.087, 0.25, 0.9838], ["O", "2e", 0.3518, 0.25, 0.6601], ["O", "2e", 0.435, 0.25, 0.3122], ["O", "4f", 0.1573, 0.5563, 0.789], ["O", "4f", 0.2664, 0.537, 0.4681], ["O", "4f", 0.3176, 0.55, 0.1228]], "relaxed_in": "r²SCAN", "before_relaxation": {"source": "a calculated one from the Alexandria database", "space_group": "P2_1/m", "cell": {"a": 5.434, "b": 7.616, "c": 8.358, "beta": 92.64}, "sites": [["Bi", "2e", 0.0426, 0.25, 0.4384], ["Ta", "2a", 0, 0, 0], ["Ta", "4f", 0.4722, 0.0058, 0.6985], ["O", "2e", 0.0838, 0.25, 0.984], ["O", "2e", 0.3516, 0.25, 0.6594], ["O", "2e", 0.4352, 0.25, 0.3141], ["O", "4f", 0.1594, 0.5561, 0.7904], ["O", "4f", 0.2649, 0.5369, 0.4686], ["O", "4f", 0.3166, 0.548, 0.1246]]}}, "notes_on_the_results": {"notes": ["Through its 8 O, Bi shares edges with 2 Bi and 6 Ta, and corners with 4 Ta. Through its 6 O, Ta1 shares corners with 2 Bi and 6 Ta (Ta–O–Ta 133 to 151°). Through its 6 O, Ta2 shares edges with 3 Bi and 1 Ta, and corners with 1 Bi and 4 Ta (Ta–O–Ta 133 to 150°).", "No moments survive from a start with parallel spins.", "The band gap is direct, at the zone-boundary point k = (0, 0, 0.5). The valence bands are as high at the zone-boundary point k = (0.5, 0, 0), to within 0.01 eV. Here k is in the reciprocal axes of the conventional cell.", "Without spin–orbit coupling, a wide gap in r²SCAN of an oxide of Bi is typically within about 10% of the measured edge of absorption."]}, "run_times": {"relaxation_and_ground_state": ["The learned potential PET-MAD, first guess at the structure, which DFT may not use (26 atoms): 14 s on 4 vCPUs (AMD EPYC).", "r²SCAN single point, 2 runs (26 atoms, 24 k-points): 8 s and 17 s (spin-polarised) on 4 vCPUs (AMD EPYC).", "r²SCAN single point (26 atoms, 112 k-points): 14 s on 16 vCPUs (AMD EPYC).", "r²SCAN relaxation (26 atoms, 24 k-points, 6 steps): 9 s on 16 vCPUs (AMD EPYC).", "r²SCAN single point with band energies, 2 runs (26 atoms, 24 k-points): 8 s (bands at 20 k-points) and 12 s (bands at 73 k-points) on 16 vCPUs (AMD EPYC).", "r²SCAN+SOC single point with band energies, 2 runs (26 atoms, 24 k-points): 17 s (with a search for the band edges over many further k-points) and 20 s (bands at 11 k-points) on 16 vCPUs (AMD EPYC).", "Together these used 24 vCPU-minutes."]}}